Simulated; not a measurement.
{"formula": "Na3AsSe4", "space_group": "I-43m", "property": "refractive index and optical absorption", "method": {"name": "r²SCAN+rVV10 by independent particles, moved to HSE06's gap, without excitons, local fields, phonons or spin–orbit coupling", "program": "dft", "known_error": "In our tests on 54 crystals with direct gaps over 1.2 eV, it missed the refractive index measured below the gap by 3% on average, while Abbe numbers were about a quarter too high, and absorption near the edge was often only half the measured."}, "notes": ["The onsets share the error of HSE06's gap. In our tests on 150 semiconductors to which it gave 1 to 4 eV, HSE06 missed the measured gap by 0.3 eV on average, and was up to about 1 eV too narrow in ionic ones."], "caution": "Some of these results are doubtful; see the notes after them.", "structure": {"cell": {"a": 7.302}, "sites": [["Na", "6b", 0, 0.5, 0.5], ["As", "2a", 0, 0, 0], ["Se", "8c", 0.1846, 0.1846, 0.1846]], "relaxed_in": "r²SCAN+rVV10", "starting_structure": "a calculated one, made by putting other elements into a structure from the Materials Project or the Crystallography Open Database and relaxing it with the learned potential PET-OMat"}, "values": {"refractive_index_at_long_wavelengths": 2.38, "electronic_permittivity": 5.66, "refractive_index_at_589_nm": 2.6, "abbe_number": null, "onset_of_direct_absorption_at_1_per_μm_eV": 2.5, "onset_above_band_gap_eV": 1.06, "onset_of_direct_absorption_at_10_per_μm_eV": 3.07, "direct_absorption_at_589_nm_per_μm": 0.29, "efficiency_of_an_ideal_solar_cell_0.5_μm_thick_by_direct_absorption_percent": 9.5}, "ground_state": {"method": "r²SCAN+rVV10", "program": "dft", "energy_above_hull_meV_per_atom": 0, "magnetic_order": "none"}, "notes_on_the_results": {"notes": ["Every transition is moved up by 0.60 eV, which makes the least direct gap 1.43 eV, as in HSE06. That is also its band gap.", "The transition across r²SCAN+rVV10's least direct gap, at H, is forbidden or nearly so: its Kane energy 2|p|²/m is under 0.01 eV. The first transition at that point whose mean Kane energy is 1 eV or more lies 2.88 eV higher.", "Direct absorption that is under 1 per μm, but can still matter in a thick piece, begins at the least direct gap of 1.43 eV.", "Up to 8 eV, the mean ε₂, smoothed by 0.1 eV, has peaks of 7.2 at 3.6 eV, 5.5 at 4.5 eV and 9.7 at 5.8 eV.", "Light of 589 nm lies above the direct gap, so the index there is the real part of a complex one, which we haven't tested and which can change fast with the wavelength. The index rises by 0.2166 from 656 to 486 nm, for an Abbe number of 7.4, which doesn't count, since the crystal absorbs at or near those wavelengths.", "Sunlight (AM1.5G) offers 31.5 mA/cm² above the band gap of 1.43 eV, of which a film 500 nm thick on a mirror, with no reflection at its front, absorbs 9.4. With only the radiative loss of a perfect absorber with that gap, a film's efficiency would be 9.5%.", "Spin–orbit coupling, which is left out, narrows the band gap by 0.05 eV, and may move the onsets by as much.", "The remaining notes are on the crystal's structure and ground state.", "At its size, the gap in r²SCAN+rVV10 is typically 20 to 40% too narrow, by our tests, and can be under half the real one."]}, "run_times": {"this_property": ["HSE06 single point with band energies (8 atoms, 5×5×5 k-mesh, bands at 1 k-point): 28 s on 16 vCPUs (AMD EPYC).", "r²SCAN+rVV10 single point with independent-particle optics (8 atoms, 6×6×6 k-mesh, 90 bands, k·p interpolation between the k-points): 21 s on 4 vCPUs (AMD EPYC).", "r²SCAN+rVV10 single point with independent-particle optics (8 atoms, 6×6×6 k-mesh, 1 k-point for the optics, 13 empty bands): 12 s on 4 vCPUs (AMD EPYC).", "Together these used 9.7 vCPU-minutes."]}}